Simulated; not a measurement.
{"formula": "Mg3Ir", "space_group": "P6_3/mmc", "property": "vacancy", "of": {"defect": "Ir vacancy", "charge": 0}, "method": {"name": "r²SCAN supercell, relaxed in a fixed cell", "program": "dft", "known_error": "In 25 pure metals the vacancy's energy was 0.3 eV from the measured one on average and up to 1.1 eV off; no alloy or metallic compound was checked, and of magnetic compounds only two oxides, whose O vacancies were 0.3 and 0.9 eV too high."}, "notes": ["It is in a supercell of 56 atoms that repeats every 9.4 Å.", "In the compound the chemical potential of Ir is at most its element's, and wherever it is lower, the vacancy costs less by as much.", "The values leave out spin–orbit coupling.", "The remaining notes are on the crystal's structure and ground state.", "A real form can lie above another if it is made at high pressure or temperature. DFT can also misrank two forms, as r²SCAN puts rutile above anatase, and hcp Co above bcc."], "caution": "The crystal's structure or ground state is in some doubt; see the notes after the results.", "structure": {"cell": {"a": 4.551, "c": 8.207}, "sites": [["Mg", "2b", 0, 0, 0.25], ["Mg", "4f", "1/3", "2/3", 0.5779], ["Ir", "2c", "1/3", "2/3", 0.25]], "relaxed_in": "r²SCAN", "starting_structure": "a calculated one from the Materials Project"}, "values": {"formation_energy_with_its_atom_put_in_its_element_eV": 1.71, "the_same_with_no_atom_moved_eV": 2.47, "element_as": "fcc Ir (space group Fm-3m)", "change_of_net_moment_muB": 0.0}, "ground_state": {"method": "r²SCAN", "program": "dft", "energy_above_hull_meV_per_atom": 16, "magnetic_order": "none"}, "notes_on_the_results": {"notes": ["Relaxing moves the nearest atoms: 11 Mg by between 0.20 Å inwards and 0.40 Å outwards. The distances that shorten by 0.4 Å or more, to under 3.6 Å, are 1 Mg–Mg from 3.76 to 3.17 Å and 4 Mg–Mg from 3.76 to 3.33 Å.", "One Mg lies 7.1 Å away, about as far as the supercell reaches, yet its bond to one Ir, which is 4.6 Å from the defect, goes from 3.03 to 3.16 Å. So the distortion may be that of the defect and its copies together, and a lone one's may differ. A learned potential (PET-OMat) gave DFT its first guess. It finds the crystal itself ready to distort, which may be its own error, so it didn't look for other minima, and one may be lower. From the undistorted crystal, DFT reached the same energy.", "The remaining notes are on the crystal's structure and ground state.", "The crystal lies 16 meV per atom above another structure of this formula, one from the Materials Project in space group P6_3cm."]}, "run_times": {"this_property": ["The learned potential PET-OMat, relaxations of a supercell with a vacancy (55 atoms, 1 defect position): 57 s on 16 vCPUs (AMD EPYC).", "r²SCAN relaxation in a fixed cell, 3 runs (3×3×3 k-mesh): from 88 s (56 atoms, 5 steps) to 99 s (55 atoms, 6 steps) on 16 vCPUs (AMD EPYC), summing to 4.6 min.", "r²SCAN single point, 8 runs: from 29 s (8 atoms, 1,050 k-points) to 3.4 min (55 atoms, 150 k-points) on 16 vCPUs (AMD EPYC), summing to 17 min.", "r²SCAN single point (8 atoms, 189 k-points): 19 s on 4 vCPUs (AMD EPYC).", "Together these used 5.9 vCPU-hours.", "Its runs, timed or not, include those on the perfect crystal, but not any shared ones behind its element's energy."]}}